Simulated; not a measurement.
{"formula": "ZrOS", "space_group": "P2_13", "property": "orbital make-up of the electronic states", "method": {"name": "r²SCAN, with Löwdin's projections of the states", "program": "our DFT code", "known_error": "In our tests on 61 crystals, our DFT code and VASP agreed within 0.05 eV on a centre and 1 point on a share nine times in ten, but another choice of orbitals often changes a share by 10 to 60% of itself, and typically moves a centre by 0.1 eV, or by 0.3 for an early metal's d and 0.7 for a metal's p."}, "notes": ["Our DFT code projects the states on free atoms' orbitals, made orthogonal by Löwdin's method, and our own script averages over energy, so counts and shares are approximate.", "A shell's centre is the mean energy of the middle 80% of its filled states, over all its element's atoms, and its marks are the means around their 10% and 90% points. Its count includes its share of the bonds, so a formally empty shell has one too.", "What a shell has below the lowest energy that is counted, as in the 2s bands of N, O and F, is left out, so its count can be short.", "Energies are from the valence-band top, and states are counted down to −12 eV. A shell may have gaps between its marks, so its centre is a mean and needn't be a level. Weight in a distant band can pull a mark far out, and the centre too.", "The shares of the highest filled and the lowest empty state are means over any states that are degenerate with them. Those within 0.3 eV can differ, since a flatter band nearby can outweigh that state.", "The rest of the states lies in shells that aren't named, such as most elements' outer s, or in no orbital, as between the atoms. Most metals' empty p shells aren't projected on, so their neighbours' counts and shares take in part of that weight.", "The remaining notes are on the crystal's structure and ground state.", "The gap in r²SCAN is typically 20 to 30% too narrow, by our tests."], "structure": {"cell": {"a": 5.723}, "sites": [["Zr", "4a", 0.3212, 0.3212, 0.3212], ["O", "4a", 0.905, 0.905, 0.905], ["S", "4a", 0.5821, 0.5821, 0.5821]], "relaxed_in": "r²SCAN", "starting_structure": "a measured one from the Crystallography Open Database"}, "values": {"filled_shells": {"Zr 4d": {"electrons_per_atom": 2.1, "centre_eV": -3.62, "lower_mark_eV": -7.5, "upper_mark_eV": -1.1}, "O 2p": {"electrons_per_atom": 4.9, "centre_eV": -3.85, "lower_mark_eV": -5.0, "upper_mark_eV": -1.4}, "S 3p": {"electrons_per_atom": 4.7, "centre_eV": -1.72, "lower_mark_eV": -4.3, "upper_mark_eV": -0.5}}, "shares_within_0.3_eV_of_the_valence_band_top_percent": {"S 3p": 78, "O 2p": 14, "Zr 4d": 6, "the rest": 2}, "shares_within_0.3_eV_of_the_conduction_band_bottom_percent": {"Zr 4d": 85, "S 3p": 6, "O 2p": 4, "the rest": 6}, "shares_of_the_highest_filled_state_percent": {"S 3p": 80, "O 2p": 14, "Zr 4d": 4, "the rest": 2}, "shares_of_the_lowest_empty_state_percent": {"Zr 4d": 87, "S 3p": 6, "O 2p": 3, "the rest": 5}}, "ground_state": {"method": "r²SCAN", "program": "our DFT code", "energy_above_hull_meV_per_atom": 0, "magnetic_order": "none"}, "notes_on_the_results": {"notes": ["The remaining notes are on the crystal's structure and ground state.", "An estimate puts this formula's other structure higher. It rests on a stored DFT result in our DFT code's r²SCAN+rVV10, shifted by a fit to the scale of our DFT code's r²SCAN. Only the shift depends on a structure that a learned potential relaxed."]}, "run_times": {"this_property": ["Our DFT code, r²SCAN single point with density of states (12 atoms, 5×5×5 k-mesh, 10×10×10 k-mesh for the density of states): 14 s on 16 vCPUs (Intel Xeon)."]}}